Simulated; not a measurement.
{"formula": "CrNi3P4", "space_group": "Pm", "property": "orbital make-up of the electronic states", "method": {"name": "r²SCAN, with Löwdin's projections of the states", "program": "our DFT code", "known_error": "In our tests on 61 crystals, our DFT code and VASP agreed within 0.05 eV on a centre and 1 point on a share nine times in ten, but another choice of orbitals often changes a share by 10 to 60% of itself, and typically moves a centre by 0.1 eV, or by 0.3 for an early metal's d and 0.7 for a metal's p."}, "notes": ["Our DFT code projects the states on free atoms' orbitals, made orthogonal by Löwdin's method, and our own script averages over energy, so counts and shares are approximate.", "A shell's centre is the mean energy of the middle 80% of its filled states, over all its element's atoms, and its marks are the means around their 10% and 90% points. Its count includes its share of the bonds, so a formally empty shell has one too.", "Energies are from the Fermi level, and states are counted down to −12 eV, or −17 for Cr 3d and P 3p. A shell may have gaps between its marks, so its centre is a mean and needn't be a level. Weight in a distant band can pull a mark far out, and the centre too.", "Densities of states are of both spins, and are converged to about 5%, except beside narrow peaks and in dips. Those at the Fermi level are averaged over about 0.1 eV, so beside a steep edge they take in its tail.", "The rest of the states lies in shells that aren't named, such as most elements' outer s, or in no orbital, as between the atoms. Most metals' empty p shells aren't projected on, so their neighbours' counts and shares take in part of that weight.", "The remaining notes are on the crystal's structure and ground state.", "r²SCAN puts the magnetic metals Cr, Fe and Co too low in energy beside many of their compounds, so one that has been made can seem unstable, most of all where that element is among its competing phases.", "r²SCAN can give a metal moments that are too large, or that the real one lacks, and can choose the wrong order."], "values": {"filled_shells": {"Cr 3d": {"electrons_per_atom": 5.4, "centre_eV": -2.7, "lower_mark_eV": -6.8, "upper_mark_eV": -0.7}, "Ni 3d": {"electrons_per_atom": 8.8, "centre_eV": -3.07, "lower_mark_eV": -5.2, "upper_mark_eV": -1.4}, "P 3p": {"electrons_per_atom": 3.6, "centre_eV": -5.1, "lower_mark_eV": -8.3, "upper_mark_eV": -1.8}}, "states_at_the_fermi_level_per_eV_per_atom": 0.35, "mean_states_per_eV_per_atom_in_ranges_from_the_fermi_level": {"−1.5 to 0 eV": 0.5, "−0.3 to 0 eV": 0.3, "0 to 0.3 eV": 0.48, "0 to 1.5 eV": 0.54}, "shares_at_the_fermi_level_percent": {"Ni 3d": 37, "P 3p": 28, "Cr 3d": 24, "the rest": 11}, "states_at_the_fermi_level_per_eV_per_atom_of_its_element": {"Cr 3d": 0.66, "Ni 3d": 0.34, "P 3p": 0.2}}, "structure": {"cell": {"a": 5.123, "b": 3.287, "c": 5.783, "beta": 90.04}, "sites": [["Cr", "1a", 0, 0, 0], ["Ni", "1a", 0.496, 0, 0.9003], ["Ni", "1b", 0.0066, 0.5, 0.3991], ["Ni", "1b", 0.5082, 0.5, 0.483], ["P", "1a", 0.3058, 0, 0.2739], ["P", "1a", 0.8087, 0, 0.6203], ["P", "1b", 0.2054, 0.5, 0.7699], ["P", "1b", 0.6977, 0.5, 0.1178]], "relaxed_in": "r²SCAN", "starting_structure": "a calculated one, made by putting other elements into a structure from the Materials Project or the Crystallography Open Database and relaxing it with the learned potential PET-OMat"}, "ground_state": {"method": "r²SCAN", "program": "our DFT code", "energy_above_hull_meV_per_atom": 68, "magnetic_order": "antiferromagnetic"}, "notes_on_the_results": {"notes": ["Within 1.5 eV of the Fermi level the density of states, per eV and atom and averaged over about 0.1 eV, is highest (0.81) at the lower end of that range. Within 1.5 eV of the Fermi level it is lowest (0.28) at −0.15 eV."]}, "run_times": {"this_property": ["Our DFT code, r²SCAN single point with density of states (16 atoms, 252 k-points, 1,560-point k-mesh for the density of states, spin-polarised): 4.3 min on 16 vCPUs (AMD EPYC)."]}}